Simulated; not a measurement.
{"formula": "CuAu6Sn", "space_group": "P4/mmm", "property": "Mössbauer parameters", "of": {"nucleus": "119Sn"}, "method": {"name": "r²SCAN", "program": "dft", "known_error": "In our tests its isomer shifts missed 27 measured ones by 0.12 mm/s on average, and its splittings were typically a quarter off, and too large for tin(II)."}, "notes": ["The parameters are for atoms at rest. Velocities are for the γ ray of 23.87 keV. The splitting has the sign of eQVzz, for the excited level's tabulated quadrupole moment Q of −132 mb (Stone, IAEA, INDC(NDS)-0833, 2021).", "The isomer shift is against CaSnO₃ or SnO₂, from the density at the nucleus by a straight line that is fitted to the measured shifts of 27 sites. How well it ranks similar crystals hasn't been tested.", "Spin–orbit coupling is left out, which can move the gradients at and beside Au and Sn. In our tests it moved some heavy elements' by next to nothing, and Bi's in Bi₂Se₃ by over half."], "values": {"sites": {"Sn": {"isomer_shift_mm_per_s": 2.19, "quadrupole_splitting_mm_per_s": -0.19, "Vzz_1e21_V_per_m2": 2.27, "asymmetry": 0, "Vzz_axis": "along c"}}}, "structure": {"cell": {"a": 4.168, "c": 8.084}, "sites": [["Cu", "1a", 0, 0, 0], ["Au", "1c", 0.5, 0.5, 0], ["Au", "1d", 0.5, 0.5, 0.5], ["Au", "4i", 0, 0.5, 0.2333], ["Sn", "1b", 0, 0, 0.5]], "relaxed_in": "r²SCAN", "starting_structure": "a calculated one from the Alexandria database"}, "ground_state": {"method": "r²SCAN", "program": "dft", "energy_above_hull_meV_per_atom": 67, "magnetic_order": "none"}, "notes_on_the_results": {"notes": ["At Sn, a coarser mesh of k-points changes the quadrupole splitting by 0.01 mm/s.", "By Löwdin's projections, Sn's valence shell holds 1.70 s and 2.95 p electrons, of which the p orbital along the axis of Vzz holds 0.99 electrons, and the two across it 0.98 each on average. These counts move charge from anions to cations, so they compare only between sites with like neighbours, and to about 0.03 electron. In our tests an imbalance of under 0.2 electron followed the gradient poorly. In a few test crystals an s electron was worth about +3.6 mm/s of shift, and a p electron −0.4."]}, "run_times": {"this_property": ["r²SCAN single point with electric field gradients (8 atoms, 2,744 k-points): 11 s on 16 vCPUs (AMD EPYC).", "r²SCAN single point with electric field gradients (8 atoms, 1,280 k-points): 51 s on 4 vCPUs (Intel Xeon).", "r²SCAN single point (8 atoms, 600 k-points): 26 s on 4 vCPUs (Intel Xeon).", "Together these used 8.1 vCPU-minutes."]}}